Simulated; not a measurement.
{"formula": "Sc6Pt2C", "space_group": "P2_1/c", "property": "electric field gradients and quadrupole couplings", "method": {"name": "r²SCAN", "program": "dft", "known_error": "These runs use's own PAW data, which differ from the ground state's."}, "notes": ["The gradients are for atoms at rest. Vzz is the tensor's principal value of largest size. A coupling is the size of eQVzz/h, for the isotope's tabulated quadrupole moment Q (Stone, IAEA, INDC(NDS)-0833, 2021). A site's number counts its element's sites in the structure's order.", "Spin–orbit coupling is left out, which can move the gradients at and beside Pt. In our tests it moved some heavy elements' by next to nothing, and Bi's in Bi₂Se₃ by over half.", "We haven't compared a gradient at Pt with measurement, so the known error doesn't cover it."], "caution": "Some of these results are doubtful; see the notes after them.", "values": {"sites": {"Sc1": {"Vzz_1e21_V_per_m2": 4.19, "asymmetry": 0.99, "isotope": "45Sc", "quadrupole_coupling_size_MHz": 22.3, "highest_NQR_line_MHz": 4.28}, "Sc2": {"Vzz_1e21_V_per_m2": -4.4, "asymmetry": 0.97, "isotope": "45Sc", "quadrupole_coupling_size_MHz": 23.4, "highest_NQR_line_MHz": 4.52}, "Sc3": {"Vzz_1e21_V_per_m2": -3.81, "asymmetry": 0.85, "isotope": "45Sc", "quadrupole_coupling_size_MHz": 20.3, "highest_NQR_line_MHz": 4.01}, "Pt": {"Vzz_1e21_V_per_m2": 12.3, "asymmetry": 0.86, "Vzz_axis": "at 29° to its shortest bond (to Sc)"}, "C": {"Vzz_1e21_V_per_m2": 0.22, "asymmetry": 0.88}}}, "structure": {"cell": {"a": 6.2, "b": 6.451, "c": 10.672, "beta": 125.07}, "sites": [["Sc", "4e", 0.1579, 0.0255, 0.2462], ["Sc", "4e", 0.2378, 0.7068, 0.0483], ["Sc", "4e", 0.3425, 0.1888, 0.0459], ["Pt", "4e", 0.2691, 0.0642, 0.7521], ["C", "2a", 0, 0, 0]], "relaxed_in": "r²SCAN", "starting_structure": "a calculated one from the Alexandria database"}, "ground_state": {"method": "r²SCAN", "program": "dft", "energy_above_hull_meV_per_atom": 23, "magnetic_order": "none"}, "notes_on_the_results": {"notes": ["By Löwdin's projections in the DFT code, Pt's d orbitals hold 9.01 electrons, and dxy + dx²−y² − (dxz + dyz)/2 − dz² is +0.01, with z along the axis of Vzz. These counts move charge from anions to cations, so they compare only between sites with like neighbours, and to about 0.03 electron. A positive imbalance makes Vzz more positive, but uneven p orbitals, which aren't counted, often outweigh it.", "The gradient at Pt is what is left of large parts that cancel.", "At Sc1, Sc2, Sc3 and C, a coarser mesh of k-points may change the gradient by up to a quarter, or by 0.04 × 10²¹ V/m² where it is small.", "Where the asymmetry is near 1, Vzz's sign and axis say little."]}, "run_times": {"this_property": ["r²SCAN single point with electric field gradients (18 atoms, 560 k-points): 74 s on 16 vCPUs (Intel Xeon).", "r²SCAN single point with electric field gradients on a coarser k-mesh as a check (18 atoms, 240 k-points): 2.0 min on 4 vCPUs (Intel Xeon).", "r²SCAN single point (18 atoms, 240 k-points): 33 s on 16 vCPUs (Intel Xeon).", "Together these used 36 vCPU-minutes."]}}